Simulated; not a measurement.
{"formula": "Cr3Ir", "space_group": "Pm-3n", "property": "phonon-limited electrical resistivity", "method": {"name": "An attempt at harmonic phonons and their coupling to each spin's electrons by linear response in PBEsol, without spin–orbit coupling", "program": "dft", "known_error": "It leaves out magnons and disorder of the spins, and in our tests it gave 0.24 to 0.79 times the measured resistivities of seven magnets that are ordered at 300 K, and Fe's current a polarisation of 21%, against 77% measured in a film (arXiv:2412.20531)."}, "notes": ["It's in PBEsol since we don't run r²SCAN's linear response on magnets.", "The remaining notes are on the crystal's structure and ground state.", "A real form can lie above another if it is made at high pressure or temperature. DFT can also misrank two forms, as r²SCAN puts rutile above anatase, and hcp Co above bcc.", "r²SCAN puts the magnetic metals Cr, Fe and Co too low in energy beside many of their compounds, so one that has been made can seem unstable, most of all where that element is among its competing phases.", "r²SCAN can give a metal moments that are too large, or that the real one lacks, and can choose the wrong order."], "caution": "The crystal's structure or ground state is in some doubt; see the notes after the results.", "structure": {"cell": {"a": 4.716}, "sites": [["Cr", "6c", 0.25, 0, 0.5], ["Ir", "2a", 0, 0, 0]], "relaxed_in": "r²SCAN", "starting_structure": "a measured one from the Crystallography Open Database"}, "values": {"resistivity_300K_microohm_cm": null}, "ground_state": {"method": "r²SCAN", "program": "dft", "energy_above_hull_meV_per_atom": 89, "magnetic_order": "antiferromagnetic"}, "notes_on_the_results": {"notes": ["No value is given. PBEsol loses its moments, so the response would be of another state than the ground state's. Either state may be the real one.", "The remaining notes are on the crystal's structure and ground state.", "Another structure of this formula, one built by analogy with a form of Mn₃Ir, in space group Cmcm, lies 7 meV per atom below the crystal.", "In its magnetic order, a distortion strains the crystal by up to 1.2%, which is averaged out in the structure that is given."]}, "run_times": {"this_property": ["PBEsol single point, 3 runs (8 atoms): from 6 s (108 k-points, spin-polarised) to 47 s (11×11×11 k-mesh, spin-polarised) on 4 vCPUs (AMD EPYC), summing to 59 s.", "PBEsol relaxation (8 atoms, 500 k-points, spin-polarised, 9 steps): 19 s on 16 vCPUs (AMD EPYC).", "PBEsol relaxation (8 atoms, 500 k-points, 5 steps): 10 s on 4 vCPUs (AMD EPYC).", "Together these used 9.7 vCPU-minutes."]}}